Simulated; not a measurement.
{"formula": "La3Ru3Ga", "space_group": "Cmcm", "property": "plasma frequency and Fermi velocity", "method": {"name": "r²SCAN", "program": "The DFT code and BoltzTraP2 26.3.1", "known_error": "In our tests on 28 metals, its plasma frequencies missed the measured ones by 13% in the median and were mostly too high, most of all in the magnets Fe and FeSn, at 1.7 and 2.6 times the measured."}, "notes": ["BoltzTraP2 interpolated the bands from 303 irreducible k-points. The sums over the Fermi surface are at 300 K, without spin–orbit coupling. The plasma frequency is Drude's, unscreened. All electrons are taken to have one mean free path λ, which isn't calculated. Correlations that make electrons heavier are left out."], "values": {"plasma_frequency_eV": 2.88, "rms_fermi_velocity_1e5_m_per_s": 3.4, "resistivity_times_mean_free_path_1e-16_ohm_m2": 21.8, "lowest_plasma_frequency_eV": 2.26, "highest_plasma_frequency_eV": 3.72, "resistivity_times_mean_free_path_along_best_axis_1e-16_ohm_m2": 13.2, "resistivity_times_mean_free_path_along_worst_axis_1e-16_ohm_m2": 33.7}, "structure": {"cell": {"a": 4.149, "b": 11.241, "c": 13.442}, "sites": [["La", "4c", 0, 0.0271, 0.25], ["La", "8f", 0, 0.3016, 0.106], ["Ru", "4c", 0, 0.7323, 0.25], ["Ru", "8f", 0, 0.4107, 0.5841], ["Ga", "4a", 0, 0, 0]], "relaxed_in": "r²SCAN", "starting_structure": "a calculated one from the Alexandria database"}, "ground_state": {"method": "r²SCAN", "program": "dft", "energy_above_hull_meV_per_atom": 70, "magnetic_order": "none"}, "notes_on_the_results": {"notes": ["The plasma frequency is 3.72 eV along a, 2.44 along b and 2.26 along c, with a root mean square of 2.88. On their own k-mesh, these sums have 0.61 states per eV and atom at the Fermi level.", "The resistivity times λ is 13.2 × 10⁻¹⁶ Ω m² along a, 31.4 along c and 33.7 along b, with a harmonic mean of 21.8."]}, "run_times": {"this_property": ["r²SCAN single point with band energies, 5 runs (14 atoms, 180 k-points): from 13 s (bands at 60 k-points) to 37 s (bands at 134 k-points) on 16 vCPUs, summing to 2.2 min.", "BoltzTraP2, band interpolation and Boltzmann transport, 3 runs (14 atoms, 9 bands): from 3 s (60 irreducible k-points) to 5 s (303 irreducible k-points) on 4 vCPUs (Intel Xeon), summing to 12 s.", "Together these used 37 vCPU-minutes."]}}